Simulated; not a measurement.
{"formula": "In2O3", "space_group": "Ia-3", "property": "point defect", "of": {"defect": "As on O's site"}, "method": {"name": "DD-RSH-CAM supercell at one k-point, with the atoms relaxed from where r²SCAN left them after a search in PBEsol, and corrected for its size, with r²SCAN's changes of energy in a larger supercell of 160 atoms", "program": "VASP 6.6.1, with our DFT code for the band gap and the permittivities, and pydefect 0.10.1 for the correction", "known_error": "This sort of defect wasn't checked systematically, but donors' levels deeper than 0.1 eV were 0.4 eV from measured ones on average, and anion vacancies' 0.2 eV; those tests had no larger supercell and no relaxation in the hybrid. This method failed a later check on impurities of many sorts, though it would have passed without the cases in Ge. It missed 6 of 24 measured levels, and we allowed at most a fifth. With each missed one put at a band edge, it was off by 19% of the gap on average, and a guess of mid-gap by 28%. That leaves out 82 more, which it hadn't settled or hadn't been run for. Of the 17 in hosts other than Ge it missed 3, and was off by 14%, against that guess's 25%."}, "notes": ["In our tests on nine oxides of Zn, Cd or main-group metals, DD-RSH-CAM's gap was always wider than the measured one, by 0.7 eV on average. So this gap may be too wide, and levels may lie nearer one edge or both than is given.", "The remaining notes are on the crystal's structure and ground state.", "The gap of an oxide of Zn, Cd, In or tetravalent Sn in r²SCAN is often half the real one."], "caution": "Some of these results are doubtful; see the notes after them.", "structure": {"cell": {"a": 10.158}, "sites": [["In", "8a", 0, 0, 0], ["In", "24d", 0.2839, 0, 0.25], ["O", "48e", 0.0954, 0.1402, 0.6321]], "relaxed_in": "r²SCAN", "starting_structure": "a measured one from the Crystallography Open Database"}, "values": {"host_band_gap_eV": 3.7, "stable_charges": null, "transition_levels": [{"charges": "+3/+1", "above_valence_band_eV": 2.79, "below_conduction_band_eV": 0.91}, {"charges": "+1/0", "above_valence_band_eV": null, "below_conduction_band_eV": null}, {"charges": "0/-1", "above_valence_band_eV": null, "below_conduction_band_eV": null}]}, "ground_state": {"method": "r²SCAN", "program": "our DFT code", "energy_above_hull_meV_per_atom": 0, "magnetic_order": "none"}, "notes_on_the_results": {"notes": ["Charges from +3 to −1 were calculated, in a supercell of 80 atoms whose images lie 10.2 Å apart. There, at one mean-value k-point, away from Γ, VASP relaxed 40 defect structures with PBEsol, and then, with r²SCAN, the best at each charge that the defect held. A relaxation stops, often at its first step in the second functional, once it is predicted to gain under 4 meV more in the first or 8 meV in the second, and that gain is counted. One that runs out of steps may have up to 50 meV left. The size correction (after Kumagai and Oba) uses a static permittivity of 10.5.", "VASP then relaxed the perfect cell and six of the defect's structures in DD-RSH-CAM, on the same lattice. The perfect cell's atoms moved by up to 0.02 Å, which gained 0.05 eV, and the defect's structures were given the same moves beforehand. The valence-band top is the perfect cell's highest level, moved by r²SCAN's step from its k-point to the true top. The gap of 3.70 eV is DD-RSH-CAM's by our DFT code on r²SCAN's structure, plus the 0.01 eV by which relaxing widened it at the cell's k-point. DD-RSH-CAM's share of exact exchange falls from 100% at short range to 23% at long range, which is the inverse of the crystal's electronic permittivity, and is half way between at 0.3 Å.", "With r²SCAN, VASP also relaxed the states that are stable or nearly so in a larger supercell, of 160 atoms whose images lie 14.4 Å apart, and corrected them likewise. That changed their energies by +0.05 eV at +3, +0.04 eV at +2 and +0.01 eV at +1. DD-RSH-CAM wasn't run in that cell, and its energies at those charges are given the same changes.", "As the Fermi level rises through the gap, the defect's charge seems to go from +3 to +1, then 0, then −1. (+3/+1) lies 2.79 eV above the valence-band top and 0.91 eV below the conduction-band bottom. It takes more than one electron at once (negative U), and there the charge +2 lies 0.51 eV higher. (+1/0) isn't settled: at a charge of 0, not every starting structure settled in the search for a distortion that traps its electron. Whatever that state's energy, the charges +1 and −1 cross 3.68 eV above the valence-band top and 0.02 eV below the conduction-band bottom, so the donor level is at least that deep. (0/−1) isn't settled: at a charge of 0, not every starting structure settled in the search for a distortion that traps its electron. The charge of −1 may not be stable at all, since the state at a charge of 0 may lie lower.", "Counting from the valence-band top, the study from r²SCAN's energies, in HSE06's gap of 2.6 eV, has (+3/+1) at 1.97 eV; (+1/0) not settled. That puts (+3/+1) 0.63 eV below HSE06's conduction-band bottom.", "At a charge of −1, it has 4 In at 2.37 to 2.50 Å and 1 O at 2.89 Å, where O had 4 In at 2.14 to 2.21 Å and 1 O at 2.97 Å, and lies 0.3 Å off the site. At a charge of +1, it has 1 O at 1.83 Å, where O had 4 In at 2.14 to 2.21 Å (of which 4 In are now 2.41 to 3.30 Å away), and lies 1.0 Å off the site. At a charge of +3, it has 2 O at 1.78 Å, where O had 4 In at 2.14 to 2.21 Å (of which 4 In are now 2.53 to 3.80 Å away), and lies 1.7 Å off the site, and one In atom has moved 1.3 Å off its site.", "The defect's own relaxation in DD-RSH-CAM gained 0.21 eV at +3, 0.12 eV at +2, 0.10 eV at +1, 0.05 eV at 0 and 0.04 eV at −1.", "These further numbers aren't settled. By DD-RSH-CAM's own states, at +3, +2, +1, 0 and −1, (+1/0) lies 0.30 eV inside the conduction band.", "No charge more positive than +3 was calculated, though it may reach one, so a level may be missing. Only the nearest neighbours are listed, so longer bonds may be left out.", "The functionals r²SCAN and HSE06 agree that this defect can turn positive (a donor level), and that it is stable at a charge of +3, +1 and 0. A level counts here however deep it is, and needn't dope the crystal. Further charges may be stable in each. The defect has no settled list of charges in DD-RSH-CAM. The one level that can be compared is (+3/+1): r²SCAN, HSE06 and DD-RSH-CAM put it 76%, 75% and 75% of the way up their gaps, and differ by 1% of the gap. Levels that aren't settled in r²SCAN, HSE06 or DD-RSH-CAM are left out of this comparison, and the functionals may differ more on those. These results aren't independent: each hybrid starts from r²SCAN's structures and spins and tries no other charge, and r²SCAN takes HSE06's band edges."]}, "run_times": {"this_property": ["Our DFT code, r²SCAN DFPT permittivity and Born charges with their ground state (40 atoms, 3×3×3 k-mesh, further k-points of its own for the field's response): 66 s on 16 vCPUs (AMD EPYC).", "Our DFT code, RPA@r²SCAN dielectric matrix at one q-point with its ground state (40 atoms, 1 k-point, 2,186 empty bands, 100 eV screening cutoff): 75 s on 16 vCPUs (AMD EPYC).", "Our DFT code, DD-RSH-CAM single point (40 atoms, 3×3×3 k-mesh): 2.2 min on 16 vCPUs (AMD EPYC).", "Our DFT code, DD-RSH-CAM's screened stand-in single point with band energies (40 atoms, 3×3×3 k-mesh, bands at 4 k-points): 3.5 min on 32 vCPUs (AMD EPYC).", "Our DFT code, r²SCAN single point (40 atoms, 3×3×3 k-mesh): 7 s on 4 vCPUs (AMD EPYC).", "Our DFT code, HSE06 single point with band energies (40 atoms, 3×3×3 k-mesh, bands at 4 k-points): 1.7 min on 32 vCPUs (AMD EPYC).", "Our DFT code, r²SCAN single point with band energies (40 atoms, 32 k-points, bands at 4 k-points): 18 s on 4 vCPUs (AMD EPYC).", "Our DFT code, r²SCAN DFPT Γ-point phonons, permittivity and Born charges with their ground state (40 atoms, 3×3×3 k-mesh, further k-points of its own for the field's response): 2.6 min on 16 vCPUs (AMD EPYC).", "pydefect, finite-size charge corrections, 51 runs: 2 to 3 s each on 4 vCPUs (Intel Xeon), summing to 1.8 min.", "Its runs, timed or not, include those on the perfect crystal, and the semilocal search for the defect's structures."]}}